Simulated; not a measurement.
{"step": "Si2Cl6* → SiCl2SiCl3* + Cl*", "covered_by": "(Cp)*, 5 in the cell, or 3.0 a nm²", "abbreviations": {"Cp": "cyclopentadienyl, C5H5"}, "face": "tetragonal MoSi₂(112)", "about": "Part of a network of reactions for the thermal atomic layer deposition of MoSi2 on itself. The slab was cut from the crystal at rev-vdW-DF2's lattice (a = 3.215, c = 7.867 Å), and is 8.3 Å thick, with its lowest 57% of atoms held and Si outermost. In rev-vdW-DF2 it had the lowest surface energy of 19 endings of 9 low-index faces that aren't polar, each in its smallest cell, at chemical potentials midway between those of the film's equilibria with its two neighbouring solids. In rev-vdW-DF2's tests of this slab with Cl, CO and an adatom, a finer k-mesh than the energies' moved an energy of adsorption by up to 0.02 eV (1.8%), a wider cell (where the site was the same) by 0.03 eV (2.3%), and more held layers by 0.09 eV (7.4%), where the percentages are of those energies' mean size. Its outer atoms shift off their symmetric places, in patterns that lie within 0.02 eV a cell of one another. The film is taken to be this form of the crystal, though it may grow in another, or be amorphous.", "method": "Plane-wave PAW DFT in our DFT code. rev-vdW-DF2 made the structures and vibrations, from starts that learned potentials proposed, and r²SCAN+rVV10, optB88-vdW and RPBE are single points on those structures. optB88-vdW is close kin to rev-vdW-DF2, so their agreement shows little. RPBE has no dispersion, so it binds large fragments too weakly, to the slab and to each other. A star marks what is adsorbed. Energies are electronic, with no zero-point energy unless they say so. PET-MAD ran with D3 dispersion. The slab is Mo32Si80, with its lowest 64 atoms held, in a cell of 1.65 nm² by 30 Å, with a dipole correction. Its k-mesh is 2×2 shifted for structures and 2×2 shifted for energies, which are extrapolated from a Gaussian smearing of 0.2 eV. Each energy had a search for lower electronic states. rev-vdW-DF2's also tested for a magnet, and the other methods have spin only where it found one. In a bond or a structure the slab's atoms are marked (s) and the layer's (l), and z is from the slab's highest atom under the layer alone. Atoms count as bonded within 1.22 times the sum of their covalent radii plus 0.1 Å, and hollows of different stacking aren't told apart. Wavenumbers are with the slab held still, so by the reduced mass the stretch of a bond to one of its atoms is too low, by up to about half where that atom is much the lighter. The layer is held still too, so the stretch of a heavy atom's bond to one of its light atoms can be several times too low. The layer's copies are spectators, and whatever the equation names is added to them. Every structure has that same count, which stay whole on the slab but are arranged anew, and its energy is taken against the layer alone, as its own search arranged it, which needn't be the lowest way. What is added can squeeze the spectators into the rest of a small cell, which can cost more than on a wide face at this coverage. Only a metal atom that is added, bare or in a complex, may bond to spectators, and not if one of its ligands is their like. Any other bond to one counts as another species, and so as another step. Whether such a layer would form, or last at a process's temperature, isn't tested here. Each reactant and product is at its lowest found, in a cell of its own with the whole layer. But Si2Cl6* was sought by landing the free molecule, so a lower form may lie behind a barrier. A path may pass through such a form, and the values still count from the given one.", "the_layer_alone_in_rev-vdW-DF2": {"copies_by_their_bonds": {"C to 1 Si": 5}}, "search": "The learned potential PET-MAD began 18 scans and 40 guesses with the bonds half made, tried tops in 96 further arrangements of the spectators, and refined the lowest. DFT tried 2 of its lowest paths, and a lower one may exist. Moves between sites, of the spectators too, are taken to be faster than the step.", "known_errors": ["Against 15 barriers of small molecules on Ru, Rh, Ir and NiAl, derived from measurements (three are those of functionals that match molecular beams, one of them RPBE), the mean absolute error was 0.41 eV (46% of the mean size) in rev-vdW-DF2, 0.50 (55%) in r²SCAN+rVV10, 0.35 (39%) in optB88-vdW and 0.16 (18%) in RPBE. On average rev-vdW-DF2 put the 7 from the gas 0.56 eV (77%) too low, the 5 splittings on the surface 0.29 eV (31%) too low and the 3 recombinations 0.28 eV (22%) too high. In rev-vdW-DF2, 29 differences between them of over 0.2 eV (0.87 on average) were 58% off, and 86% had the right sign. So rev-vdW-DF2 missed our pass mark (0.2 eV and 25%, with differences under 50% off and 85% right in sign). RPBE met it. Trends between faces are barely tested. No measured case had a halogen, a precursor or a large ligand, or was on Mo or a silicide.", "That check is of clean faces. Among spectators only two values were checked, water's binding among O on Ru and CO's barrier to burning among O on Rh (with 0.44 of a layer, against the measured 0.5), and the mean absolute error was 0.18 eV (20% of the mean size) in rev-vdW-DF2, 0.33 (37%) in r²SCAN+rVV10, 0.18 (21%) in optB88-vdW and 0.27 (30%) in RPBE. These are too few for a pass.", "A lower arrangement may exist. A fragment that is no step's reactant has seldom had such a start.", "Of 161 random states and tops on covered faces, a search twice as long from another seed found one lower by over 0.1 eV for 29 (18%), by 1.12 eV at most, and only a higher one for 25. It found one for 1 of the 2 that had none.", "In 14 random cases with no spin in the narrower cells, VASP's r²SCAN+rVV10 gave the saddles' heights over their two ends within 0.008 eV of this program's on average (1.0% of their mean size), and 0.04 eV at worst."], "outcome": "The top is a saddle that was converged on DFT's forces, with a negative curvature along its mode. DFT relaxations from its two sides gave the structures before and after it. Those could stop at 0.05 eV/Å, so either may be a shelf and no true minimum.", "top_above_the_reactants_eV": {"covered": {"rev-vdW-DF2": 1.0, "r²SCAN+rVV10": 1.14, "optB88-vdW": 0.92, "RPBE": 1.58, "range": "0.66 eV, 57% of their mean size (0.22 eV without RPBE)"}, "clean": {"rev-vdW-DF2": 0.31, "r²SCAN+rVV10": 0.45, "optB88-vdW": 0.3, "RPBE": 0.79}}, "top_above_the_free_molecule_eV": {"covered": {"rev-vdW-DF2": 0.39, "r²SCAN+rVV10": 0.51, "optB88-vdW": 0.07, "RPBE": 2.01, "range": "1.94 eV, 260% of their mean size (0.44 eV without RPBE)", "signs": "agree"}, "clean": {"rev-vdW-DF2": -0.27, "r²SCAN+rVV10": -0.15, "optB88-vdW": -0.43, "RPBE": 1.16}}, "rise_of_the_top_from_the_clean_face_eV": {"rev-vdW-DF2": 0.66, "r²SCAN+rVV10": 0.65, "optB88-vdW": 0.5, "RPBE": 0.84, "range": "0.34 eV, 51% of their mean size (0.16 eV without RPBE)", "signs": "agree"}, "rates": {"about": "By transition-state theory, at kT/h over the highest in free energy of the top and the two sides, with no tunnelling, diffusion or count of equivalent paths. Where two fragments meet, a constant is per site, and is to be multiplied by both coverages. The adsorbate's atoms vibrate harmonically on a rigid slab, with imaginary modes and those under 50 cm⁻¹ raised to that, which understates the entropy of what is loosely bound. They leave out the layer's own vibrations and the entropy of its arrangements. The products apart have no energy here, so no rise to them is counted.", "°C": [200, 300, 400], "forward": {"rev-vdW-DF2_zero_point_change_to_the_top_eV": -0.05, "rev-vdW-DF2_prefactor_over_the_top_at_300_°C_per_s": "7.1e+12", "log10_rate_constant_per_s": {"rev-vdW-DF2": [2.7, 4.5, 5.8], "r²SCAN+rVV10": [1.2, 3.3, 4.8], "optB88-vdW": [3.5, 5.2, 6.3], "RPBE": [-3.5, -0.6, 1.4], "range": [7.0, 5.8, 4.9], "range_without_RPBE": [2.3, 1.9, 1.5]}}, "from_the_gas": {"about": "Of an ideal gas that is trapped at every collision, and then either leaves or takes this step, on 15 sites a nm². It assumes a free way to where the path begins, which may be a ready hole in the layer, so the real chance may be orders of magnitude lower.", "collisions_per_site_and_s_at_10_Pa": [4900.0, 4500.0, 4100.0], "log10_chance_per_collision_if_the_way_in_is_free": {"rev-vdW-DF2": [-8.4, -7.5, -6.8], "r²SCAN+rVV10": [-9.6, -8.5, -7.7], "optB88-vdW": [-5.0, -4.7, -4.4], "RPBE": [-25.6, -21.7, -18.9], "range": [20.6, 17.0, 14.5], "range_without_RPBE": [4.6, 3.8, 3.3]}}}, "in_rev-vdW-DF2": {"apart": {"Si2Cl6*": "no bond to the slab"}, "along_the_path": {"before": {"eV_against_the_top_on_the_structures_mesh": -0.87, "parting_Si2–Cl4_Å": 2.06, "bonded": "it lies clear of the slab"}, "top": {"eV_against_the_top_on_the_structures_mesh": 0.0, "parting_Si2–Cl4_Å": 2.7, "bonded": "Cl to 1 Si"}, "after": {"eV_against_the_top_on_the_structures_mesh": -0.19, "parting_Si2–Cl4_Å": 3.34, "bonded": "Cl to 1 Si (×2)"}}, "at_the_top": {"bonds_to_the_slab_Å": {"Cl4–Si(s)": [2.22]}, "own_bonds_Å": {"Cl1–Si2": 2.11, "Si2–Cl3": 2.1, "Si2–Cl4": 2.7, "Si2–Si5": 2.38, "Si5–Cl6": 2.06, "Si5–Cl7": 2.06, "Si5–Cl8": 2.08}, "bader_charge_e": -0.8, "bader_charges_e": {"Cl1": -0.72, "Si2": 1.49, "Cl3": -0.71, "Cl4": -0.69, "Si5": 2.0, "Cl6": -0.71, "Cl7": -0.72, "Cl8": -0.74}, "work_function_eV": {"the_layer_alone": 4.54, "with_it": 4.99}, "moment_of_the_cell_μB": 0.72, "wavenumbers_cm-1": "57i 15 29 33 38 47 48 60 66 100 110 118 131 163 172 175 190 214 311 423 485 499 536 557", "to_the_nearest_spectators_Å": ["Cl4–H(l) 2.80", "Cl8–H(l) 2.85", "Cl4–H(l) 2.86"], "structure_Å": "Cl1 0.00 0.00 3.16; Si2 1.11 -1.41 4.29; Cl3 0.15 -1.54 6.15; Cl4 1.74 -2.92 2.15; Si5 3.17 -0.32 4.75; Cl6 3.09 1.47 5.76; Cl7 4.35 -1.64 5.82; Cl8 4.13 -0.01 2.93; Si(s) 1.96 -3.17 -0.05; H(l) 4.03 -3.76 3.53; H(l) 2.11 1.73 1.91; H(l) 0.80 -5.61 2.42"}}, "notes": ["Some of the clean face's values are from a cell of another width.", "On the clean face, the saddle's mode hardly changes the reacting Cl–Si distance, so it's mainly another motion, such as a turn, a slide or an approach to the slab.", "The top's structure and vibrations were found without spin. Its single point has spin, which lowers it by 0.02 eV in rev-vdW-DF2.", "The two faces' tops are bound in unlike ways, so their difference includes a change of path.", "In RPBE the reactant lies above the free molecule at this structure, so barriers and rates from that state mean little there."], "run_times": ["a search for a fragment's layers with the learned potential PET-MAD (212 atoms): 7,600 s on 16 vCPUs (AMD EPYC).", "anneals by molecular dynamics, and relaxations with a learned potential, and not DFT (162 atoms): 131 s on one shared H100.", "relaxations with a learned potential, and not DFT (162 atoms): 3 s on one shared H100.", "rev-vdW-DF2 relaxation of a slab in our DFT code, 5 runs (162 atoms): 336 to 934 s each on 16 vCPUs (AMD EPYC, Intel Xeon).", "rev-vdW-DF2 single point on a slab in our DFT code, with a search for lower electronic states, 4 runs (162 to 170 atoms): 126 to 1,001 s each on 16 vCPUs (AMD EPYC, Intel Xeon).", "a search for a fragment's poses with the learned potential PET-MAD (120 atoms): 994 s on 16 vCPUs (Intel Xeon).", "a search for a step's saddles with the learned potential PET-MAD, 2 runs (120 to 170 atoms): 1,679 to 5,432 s each on 16 vCPUs (AMD EPYC, Intel Xeon).", "a search for a fragment's poses among spectators with the learned potential PET-MAD (170 atoms): 1,390 s on 16 vCPUs (Intel Xeon).", "rev-vdW-DF2 search for a saddle and its ends in our DFT code, with the learned potential PET-MAD choosing the steps (170 atoms): 1,499 s on 16 vCPUs (AMD EPYC).", "r²SCAN+rVV10 single point on a slab in our DFT code, with a search for lower electronic states, 2 runs (162 to 170 atoms): 130 to 466 s each on 16 vCPUs (AMD EPYC, Intel Xeon).", "optB88-vdW single point on a slab in our DFT code, with a search for lower electronic states, 2 runs (162 to 170 atoms): 120 to 305 s each on 16 vCPUs (AMD EPYC, Intel Xeon).", "RPBE single point on a slab in our DFT code, with a search for lower electronic states, 2 runs (162 to 170 atoms): 34 to 197 s each on 16 vCPUs (AMD EPYC).", "rev-vdW-DF2 force constants of an adsorbate by finite differences in our DFT code, 2 runs (170 atoms): 857 to 921 s each on 16 vCPUs (AMD EPYC, Intel Xeon)."]}